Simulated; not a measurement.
{"formula": "YSc3Ni2", "space_group": "Pmc2_1", "property": "plasma frequency and Fermi velocity", "method": {"name": "r²SCAN", "program": "The DFT code and BoltzTraP2 26.3.1", "known_error": "In our tests on 28 metals, its plasma frequencies missed the measured ones by 13% in the median and were mostly too high, most of all in the magnets Fe and FeSn, at 1.7 and 2.6 times the measured."}, "notes": ["BoltzTraP2 interpolated the bands from 1008 irreducible k-points. The sums over the Fermi surface are at 300 K, without spin–orbit coupling. The plasma frequency is Drude's, unscreened. All electrons are taken to have one mean free path λ, which isn't calculated. Correlations that make electrons heavier are left out."], "structure": {"cell": {"a": 3.425, "b": 8.881, "c": 8.095}, "sites": [["Y", "2a", 0, 0.0691, 0], ["Sc", "2a", 0, 0.2922, 0.3336], ["Sc", "2b", 0.5, 0.2253, 0.6824], ["Sc", "2b", 0.5, 0.4382, 0.0168], ["Ni", "2a", 0, 0.4278, 0.741], ["Ni", "2b", 0.5, 0.0792, 0.277]], "relaxed_in": "r²SCAN", "starting_structure": "a calculated one from the Alexandria database"}, "values": {"plasma_frequency_eV": 2.51, "rms_fermi_velocity_1e5_m_per_s": 2.39, "resistivity_times_mean_free_path_1e-16_ohm_m2": 19.8, "lowest_plasma_frequency_eV": 1.83, "highest_plasma_frequency_eV": 2.86, "resistivity_times_mean_free_path_along_best_axis_1e-16_ohm_m2": 14.4, "resistivity_times_mean_free_path_along_worst_axis_1e-16_ohm_m2": 36.8}, "ground_state": {"method": "r²SCAN", "program": "dft", "energy_above_hull_meV_per_atom": 52, "magnetic_order": "none"}, "notes_on_the_results": {"notes": ["The plasma frequency is 2.86 eV along a, 2.72 along c and 1.83 along b, with a root mean square of 2.51. On their own k-mesh, these sums have 0.87 states per eV and atom at the Fermi level.", "The resistivity times λ is 14.4 × 10⁻¹⁶ Ω m² along a, 18.2 along c and 36.8 along b, with a harmonic mean of 19.8."]}, "run_times": {"this_property": ["r²SCAN single point with band energies, 7 runs (12 atoms, 192 k-points): from 25 s (bands at 72 k-points) to 95 s (bands at 320 k-points) on 16 vCPUs (Intel Xeon), summing to 7.1 min.", "BoltzTraP2, band interpolation and Boltzmann transport, 4 runs (12 atoms, 10 bands): from 3 s (72 irreducible k-points) to 6 s (1,008 irreducible k-points) on 4 vCPUs (Intel Xeon), summing to 15 s.", "Together these used 1.9 vCPU-hours."]}}